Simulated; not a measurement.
{"material": "amorphous SiO₂/largely crystalline HfO₂ with an oxide layer of 50% Ca and 50% Po", "family": "dipole layers between amorphous silica and largely crystalline hafnia", "design": {"dopant": "Ca", "codopant": "Po", "share": 50}, "added_cations_1e14_per_cm2": {"Ca": 3.63, "Po": 3.63}, "method": "Learned potentials made this structure. NEP89 quenched the two films, and PET-MAD relaxed them, and then, with every mass set to 25 u, melted the middle of the stack at 5000 K, held it at 3200 K for 4.5 ps, cooled it to 1400 K in 9 ps and then to 100 K, and relaxed it. r²SCAN at 500 eV (PAW, Γ point, dipole correction) then relaxed it for up to 12 steps, towards 0.12 eV/Å. Atoms tagged 0 stayed where the potentials put them, and those tagged 2 moved as one body. The undoped stacks' and crystalline oxides' values were calculated beforehand in the DFT code, with the same PAW files. A threshold shift is the vacuum step of a blank, which is the same stack with a layer of HfO₂, less this stack's.", "check_against_measurements": "This method missed its check: for six elements, differences between mean shifts were 0.32 V off, where 0.25 was allowed and predicting no change gives 0.44. That supports a large change's direction, and not its size. The other quantities are unchecked. No measured shift was compared for Ca. No measured shift was compared for Po.", "limits": "There is no silicon channel, gate metal or fixed charge, and the layer was put at the interface by hand. The potentials have no explicit long-range electrostatics. PET-MAD's energies favour large dipoles more than r²SCAN's do, so it probably exaggerates differences between layers. The slab's free faces can set its gap. The melt's height is fixed by an assumed volume for each oxide, which the added thickness mostly repeats.", "note": "This is one small glass. Its step scatters from glass to glass by 0.6 to 1.2 V, depending on the layer, so only the mean of many is a prediction. A state's shares are as the DFT code divides it among the atoms, and another division would give other shares.", "zero_of_the_shifts": "The blank only adds HfO₂ to HfO₂, which should shift nothing, yet its vacuum step lies 0.26 ± 0.05 V from that of the stack with no layer, for an unknown cause. So the zero of these shifts is unsure by about that much, and those from the blank were mostly more negative than the measured ones.", "threshold_shift_of_all_cells_V": {"mean": -0.968, "standard_error": 0.074, "cells": 127, "mean_from_the_stack_with_no_layer": -0.707}, "r2SCAN": {"vacuum_step_hafnia_less_silica_eV": -1.562, "slab_gap_eV": 3.368, "highest_filled_state_shares": {"O": 0.94, "Si": 0.04, "Hf": 0.01, "Ca": 0.02, "Po": 0.0}, "lowest_empty_state_shares": {"O": 0.49, "Si": 0.03, "Hf": 0.01, "Ca": 0.01, "Po": 0.47}, "threshold_shift_V": -0.14, "largest_force_left_eV_per_angstrom": 0.116, "dopants": {"Ca": {"effective_coordination_number": 4.35, "oxygen_bond_angstrom": 2.319, "share_of_its_oxygens_on_Si": 0.53, "share_of_its_oxygens_on_Hf": 0.67}, "Po": {"effective_coordination_number": 3.86, "oxygen_bond_angstrom": 2.084, "share_of_its_oxygens_on_Si": 0.62, "share_of_its_oxygens_on_Hf": 0.44}}, "Si_O_Si_bridges": 37, "oxygens_on_one_Si": 22, "O_O_bonds": 0}, "structure_from_the_learned_potentials": {"cell_angstrom": [10.5, 10.5, 29.0], "elements": "O O O O O Si Si Si Si O Si Si O O O O O O O O Si Si O O Si Si O O O O Si O O Si Si O O Si O O Si Si Si Si O Si O O O O O O Si Si O O O Si O O O O O Si O O O O O Si O O Hf O Hf Hf Hf Hf O O O O O O O O O O O Hf O O O O O O O O O O O O O O Hf Hf Hf O O O O O Hf Hf Hf O O O O O Hf Hf Hf Hf Hf Hf O Hf O Hf Hf O O O O O Hf Hf O O Hf O O O O Ca O O Ca O Po Ca O Po O O O O Po Ca Po O O O", "tags": "01101001111001001110010101100011110000111111101110000111000000000011100122111121112121122122212112121221121221212121121212212222112211112122211211111111111111111111", "positions_angstrom": [[1.5, 6.109, 8.671], [10.174, 5.136, 12.511], [0.468, 3.79, 14.634], [9.453, 1.032, 5.344], [1.32, 7.988, 12.393], [4.208, 8.184, 6.349], [9.647, 2.476, 6.139], [0.422, 8.993, 11.44], [2.472, 7.443, 13.397], [2.075, 5.793, 13.571], [7.23, 4.059, 9.599], [3.072, 6.487, 8.538], [7.533, 4.379, 8.04], [5.349, 2.903, 15.456], [8.498, 3.562, 5.726], [2.8, 2.696, 7.663], [2.104, 1.601, 9.889], [9.313, 8.721, 11.723], [7.962, 5.722, 15.68], [9.347, 2.106, 7.702], [7.524, 4.675, 6.454], [7.761, 1.347, 10.715], [7.769, 8.031, 7.783], [2.202, 2.431, 12.57], [6.704, 9.218, 7.813], [0.272, 7.118, 9.043], [7.982, 6.544, 12.029], [3.265, 4.152, 5.579], [8.193, 6.123, 6.07], [9.105, 8.671, 5.543], [2.835, 2.391, 11.093], [7.857, 4.807, 18.317], [9.004, 0.683, 9.876], [8.133, 8.086, 12.612], [9.963, 10.041, 5.856], [0.976, 9.902, 5.336], [5.645, 8.907, 6.628], [2.952, 1.328, 8.528], [6.488, 0.367, 10.788], [5.653, 8.512, 18.718], [9.146, 5.63, 11.349], [7.244, 5.767, 17.081], [0.516, 5.26, 13.923], [8.529, 0.661, 16.297], [9.821, 6.335, 10.082], [2.338, 2.895, 6.107], [6.637, 8.74, 12.472], [3.624, 6.724, 10.044], [8.406, 4.372, 10.672], [3.351, 7.867, 7.702], [0.69, 3.065, 5.974], [9.98, 10.101, 7.478], [4.397, 5.188, 6.217], [4.945, 0.485, 10.353], [5.851, 9.019, 9.173], [7.662, 0.981, 14.961], [5.934, 4.643, 6.014], [2.359, 10.478, 5.951], [3.961, 5.355, 7.785], [3.424, 9.337, 5.529], [2.252, 0.192, 7.583], [2.692, 1.472, 5.356], [4.458, 0.77, 8.792], [8.807, 7.499, 6.676], [10.143, 7.243, 7.539], [4.354, 6.725, 5.602], [0.668, 8.478, 9.86], [7.094, 2.476, 9.751], [5.871, 4.814, 10.087], [9.003, 0.622, 8.259], [7.481, 0.161, 7.83], [0.711, 10.494, 11.81], [4.125, 4.856, 23.235], [5.275, 3.106, 23.66], [7.713, 8.273, 19.419], [0.808, 2.953, 16.57], [4.261, 3.457, 17.048], [2.62, 1.272, 19.4], [0.025, 3.115, 23.664], [4.924, 9.831, 16.409], [3.034, 3.947, 10.602], [6.824, 3.072, 20.074], [2.833, 3.113, 23.611], [4.311, 1.734, 11.184], [5.595, 4.857, 21.846], [4.238, 1.625, 17.884], [2.752, 2.893, 15.716], [5.594, 8.358, 21.844], [0.021, 10.114, 23.659], [9.097, 7.594, 15.902], [8.079, 10.113, 23.609], [8.121, 8.362, 21.652], [5.596, 1.36, 21.841], [2.573, 8.08, 14.88], [2.83, 10.11, 23.606], [9.354, 9.793, 19.296], [9.439, 7.164, 19.504], [2.874, 1.365, 21.651], [2.547, 8.303, 18.184], [2.872, 8.364, 21.647], [7.533, 0.93, 17.657], [5.272, 10.109, 23.656], [5.27, 6.607, 23.659], [5.491, 1.183, 13.522], [0.495, 8.397, 19.114], [1.46, 10.115, 22.133], [5.542, 0.018, 18.076], [8.123, 4.861, 21.654], [0.021, 6.611, 23.66], [1.48, 10.14, 19.995], [8.078, 6.615, 23.61], [8.453, 8.163, 14.156], [6.714, 3.109, 22.134], [8.436, 1.085, 19.57], [1.464, 3.115, 22.136], [9.558, 2.651, 19.225], [4.28, 6.245, 19.729], [8.125, 1.364, 21.653], [1.512, 6.61, 19.97], [8.082, 3.112, 23.611], [5.987, 4.801, 19.52], [4.123, 8.358, 23.232], [9.373, 8.362, 23.237], [2.722, 4.958, 19.487], [6.71, 6.609, 22.135], [9.376, 4.861, 23.238], [2.829, 6.614, 23.602], [4.128, 1.359, 23.235], [8.908, 9.624, 16.311], [3.668, 2.134, 14.058], [6.711, 10.11, 22.134], [0.344, 8.364, 21.847], [1.79, 3.158, 20.003], [6.841, 6.577, 20.107], [4.332, 3.724, 19.181], [3.114, 0.36, 14.387], [9.377, 1.364, 23.238], [3.882, 8.252, 19.62], [0.346, 1.368, 21.848], [2.874, 4.859, 21.649], [1.458, 6.613, 22.131], [4.086, 10.321, 19.557], [1.602, 1.438, 17.694], [0.344, 4.863, 21.845], [5.734, 5.155, 17.371], [4.992, 9.506, 14.143], [7.645, 7.329, 17.487], [4.211, 9.688, 11.07], [0.026, 1.654, 12.904], [4.002, 7.555, 12.79], [9.65, 4.715, 19.36], [1.846, 6.655, 16.462], [2.751, 4.799, 17.457], [6.844, 2.561, 13.941], [8.269, 1.802, 12.18], [4.916, 3.69, 13.005], [9.79, 1.704, 16.229], [0.179, 7.953, 17.212], [4.431, 5.043, 11.566], [2.605, 9.934, 16.318], [5.307, 8.006, 10.916], [0.148, 4.588, 17.578], [6.902, 10.229, 19.99], [0.035, 6.397, 14.975]]}, "structure_after_r2SCAN": {"cell_angstrom": [10.5, 10.5, 29.0], "elements": "O O O O O Si Si Si Si O Si Si O O O O O O O O Si Si O O Si Si O O O O Si O O Si Si O O Si O O Si Si Si Si O Si O O O O O O Si Si O O O Si O O O O O Si O O O O O Si O O Hf O Hf Hf Hf Hf O O O O O O O O O O O Hf O O O O O O O O O O O O O O Hf Hf Hf O O O O O Hf Hf Hf O O O O O Hf Hf Hf Hf Hf Hf O Hf O Hf Hf O O O O O Hf Hf O O Hf O O O O Ca O O Ca O Po Ca O Po O O O O Po Ca Po O O O", "tags": "01101001111001001110010101100011110000111111101110000111000000000011100122111121112121122122212112121221121221212121121212212222112211112122211211111111111111111111", "positions_angstrom": [[1.5, 6.109, 8.671], [10.339, 4.914, 12.377], [0.666, 3.578, 14.527], [9.453, 1.032, 5.344], [1.477, 7.839, 12.331], [4.208, 8.184, 6.349], [9.647, 2.476, 6.139], [0.509, 8.868, 11.468], [2.628, 7.241, 13.296], [2.268, 5.565, 13.36], [7.272, 3.993, 9.587], [3.072, 6.487, 8.538], [7.533, 4.379, 8.04], [5.555, 2.58, 15.375], [8.498, 3.562, 5.726], [2.8, 2.696, 7.663], [2.088, 1.529, 9.888], [9.433, 8.522, 11.812], [8.305, 5.313, 15.546], [9.347, 2.106, 7.702], [7.524, 4.675, 6.454], [7.773, 1.29, 10.684], [7.769, 8.031, 7.783], [2.274, 2.279, 12.593], [6.704, 9.218, 7.813], [0.272, 7.099, 9.034], [8.085, 6.316, 12.021], [3.265, 4.152, 5.579], [8.193, 6.123, 6.07], [9.105, 8.671, 5.543], [2.863, 2.253, 11.099], [8.245, 4.432, 18.19], [9.034, 0.639, 9.87], [8.195, 7.859, 12.591], [9.963, 10.041, 5.856], [0.976, 9.902, 5.336], [5.645, 8.907, 6.628], [2.952, 1.328, 8.528], [6.521, 0.299, 10.791], [5.999, 8.149, 18.554], [9.253, 5.459, 11.286], [7.602, 5.359, 16.95], [0.714, 5.018, 13.769], [8.781, 0.35, 16.133], [9.828, 6.278, 10.042], [2.338, 2.895, 6.107], [6.742, 8.545, 12.334], [3.66, 6.666, 10.038], [8.537, 4.208, 10.579], [3.351, 7.867, 7.702], [0.69, 3.065, 5.974], [9.98, 10.101, 7.478], [4.397, 5.188, 6.217], [4.98, 0.332, 10.313], [5.833, 9.068, 9.164], [7.884, 0.69, 14.822], [5.934, 4.643, 6.014], [2.359, 10.478, 5.951], [3.961, 5.355, 7.785], [3.424, 9.337, 5.529], [2.252, 0.192, 7.583], [2.692, 1.472, 5.356], [4.458, 0.77, 8.792], [8.807, 7.499, 6.676], [10.143, 7.243, 7.539], [4.354, 6.725, 5.602], [0.686, 8.436, 9.862], [7.074, 2.41, 9.725], [5.978, 4.792, 10.174], [9.003, 0.622, 8.259], [7.481, 0.161, 7.83], [0.775, 10.361, 11.872], [4.515, 4.456, 23.096], [5.665, 2.705, 23.521], [8.058, 7.89, 19.289], [1.05, 2.606, 16.451], [4.529, 3.121, 16.957], [2.925, 0.898, 19.258], [0.415, 2.715, 23.525], [5.193, 9.505, 16.307], [3.114, 3.794, 10.606], [7.223, 2.656, 19.918], [3.223, 2.712, 23.472], [4.305, 1.532, 11.229], [5.985, 4.456, 21.707], [4.482, 1.256, 17.772], [2.966, 2.609, 15.626], [5.984, 7.958, 21.705], [0.411, 9.714, 23.52], [9.342, 7.298, 15.782], [8.47, 9.712, 23.47], [8.512, 7.962, 21.513], [5.986, 0.959, 21.702], [2.752, 7.789, 14.801], [3.22, 9.709, 23.468], [9.682, 9.422, 19.149], [9.79, 6.749, 19.349], [3.264, 0.964, 21.512], [2.868, 7.911, 18.062], [3.262, 7.963, 21.508], [7.829, 0.623, 17.513], [5.662, 9.708, 23.517], [5.66, 6.206, 23.52], [5.704, 0.958, 13.409], [0.819, 8.032, 18.981], [1.85, 9.714, 21.994], [5.84, -0.328, 17.961], [8.513, 4.46, 21.515], [0.411, 6.211, 23.521], [1.82, 9.747, 19.859], [8.468, 6.215, 23.471], [8.387, 7.858, 14.164], [7.104, 2.708, 21.995], [8.76, 0.747, 19.423], [1.854, 2.715, 21.997], [9.924, 2.283, 19.049], [4.659, 5.875, 19.647], [8.515, 0.964, 21.514], [1.848, 6.201, 19.839], [8.472, 2.712, 23.472], [6.366, 4.404, 19.384], [4.513, 7.957, 23.093], [9.763, 7.961, 23.098], [3.097, 4.605, 19.376], [7.1, 6.208, 21.996], [9.766, 4.461, 23.099], [3.219, 6.213, 23.464], [4.518, 0.958, 23.096], [9.184, 9.321, 16.176], [3.868, 1.856, 13.934], [7.101, 9.71, 21.995], [0.734, 7.963, 21.708], [2.146, 2.786, 19.863], [7.215, 6.184, 19.968], [4.699, 3.351, 19.065], [3.36, 0.081, 14.296], [9.767, 0.964, 23.1], [4.239, 7.865, 19.472], [0.736, 0.967, 21.709], [3.264, 4.458, 21.51], [1.848, 6.212, 21.992], [4.404, 9.932, 19.43], [1.842, 1.096, 17.572], [0.734, 4.462, 21.706], [6.096, 4.756, 17.255], [5.279, 9.276, 14.058], [7.97, 6.933, 17.36], [4.256, 9.534, 11.051], [0.083, 1.541, 12.937], [4.164, 7.354, 12.694], [10.014, 4.361, 19.254], [2.096, 6.306, 16.363], [3.165, 4.568, 17.363], [7.038, 2.311, 13.893], [8.338, 1.735, 12.132], [5.077, 3.505, 12.945], [10.051, 1.381, 15.984], [0.455, 7.646, 17.082], [4.477, 4.87, 11.61], [2.858, 9.61, 16.218], [5.336, 7.875, 10.817], [0.539, 4.27, 17.493], [7.249, 9.85, 19.848], [0.273, 6.199, 14.785]]}, "run_times": ["melt and quench of 2 cells with the learned potential PET-MAD, 64 runs (164 atoms): 1,978 to 8,835 s each on 4 vCPUs (AMD EPYC, Intel Xeon).", "r²SCAN relaxation, 127 runs (164 atoms): 495 to 2,556 s each on 16 vCPUs (AMD EPYC, Intel Xeon).", "HSE06 single point, 4 runs (164 atoms): 1,406 to 2,789 s each on 16 vCPUs (Intel Xeon)."]}